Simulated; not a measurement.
{"formula": "BaSrPt2Ga2", "space_group": "P-3m1", "property": "electric field gradients and quadrupole couplings", "method": {"name": "r²SCAN", "program": "dft", "known_error": "These runs use's own PAW data, which differ from the ground state's."}, "notes": ["The gradients are for atoms at rest. Vzz is the tensor's principal value of largest size. A coupling is the size of eQVzz/h, for the isotope's tabulated quadrupole moment Q (Stone, IAEA, INDC(NDS)-0833, 2021).", "Spin–orbit coupling is left out, which can move the gradients at and beside Pt. In our tests it moved some heavy elements' by next to nothing, and Bi's in Bi₂Se₃ by over half.", "We haven't compared a gradient at Pt with measurement, so the known error doesn't cover it."], "caution": "Some of these results are doubtful; see the notes after them.", "values": {"sites": {"Ba": {"Vzz_1e21_V_per_m2": -15.1, "asymmetry": 0.0, "isotope": "137Ba", "quadrupole_coupling_size_MHz": 86.2, "highest_NQR_line_MHz": 43.1}, "Sr": {"Vzz_1e21_V_per_m2": -4.85, "asymmetry": 0.0, "isotope": "87Sr", "quadrupole_coupling_size_MHz": 35.7, "highest_NQR_line_MHz": 5.96}, "Pt": {"Vzz_1e21_V_per_m2": 23.4, "asymmetry": 0.0, "Vzz_axis": "along c"}, "Ga": {"Vzz_1e21_V_per_m2": 13.0, "asymmetry": 0.0, "isotope": "69Ga", "quadrupole_coupling_size_MHz": 53.6, "highest_NQR_line_MHz": 26.8}}}, "structure": {"cell": {"a": 4.354, "c": 9.263}, "sites": [["Ba", "1a", 0, 0, 0], ["Sr", "1b", 0, 0, 0.5], ["Pt", "2d", "1/3", "2/3", 0.2633], ["Ga", "2d", "1/3", "2/3", 0.7377]], "relaxed_in": "r²SCAN", "starting_structure": "a calculated one from the Alexandria database"}, "ground_state": {"method": "r²SCAN", "program": "dft", "energy_above_hull_meV_per_atom": 52, "magnetic_order": "none"}, "notes_on_the_results": {"notes": ["By Löwdin's projections in the DFT code, Pt's d orbitals hold 9.08 electrons, and dxy + dx²−y² − (dxz + dyz)/2 − dz² is −0.11, with z along the axis of Vzz. These counts move charge from anions to cations, so they compare only between sites with like neighbours, and to about 0.03 electron. A positive imbalance makes Vzz more positive, but uneven p orbitals, which aren't counted, often outweigh it.", "The gradient at Pt is what is left of large parts that cancel.", "At Ba, Sr and Ga, a coarser mesh of k-points may change the gradient by up to a quarter, or by 0.04 × 10²¹ V/m² where it is small."]}, "run_times": {"this_property": ["r²SCAN single point with electric field gradients (6 atoms, 3,087 k-points): 18 s on 4 vCPUs (AMD EPYC).", "r²SCAN single point with electric field gradients on a coarser k-mesh as a check (6 atoms, 1,575 k-points): 41 s on 4 vCPUs (Intel Xeon).", "r²SCAN single point (6 atoms, 576 k-points): 19 s on 4 vCPUs (AMD EPYC).", "Together these used 5.2 vCPU-minutes."]}}